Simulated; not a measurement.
{"subject": "Segregation of Mg in place of Ni to the Σ3 (112)[1-10] symmetric tilt boundary of NiAl (CsCl type)", "series": ["Guests in place of Ni at the Σ3 (112)[1-10] symmetric tilt boundary of NiAl (CsCl type), in which the guest changes", "Mg in place of Ni at the grain boundaries of NiAl (CsCl type), in which the boundary changes"], "method": "Plane-wave PAW r²SCAN, at a cutoff of 480 eV, with no spin–orbit coupling, zero-point energy or entropy. The periodic cell has 176 sites and one guest for every 0.80 nm² of the boundary, 9.5 Å from its images. Its size is fixed, and its second boundary, whose atoms are held, is 13.0 Å away. The learned potential PET-MAD proposed forms at the boundary from 33 starts. r²SCAN relaxed 4 of those forms, mostly the likeliest to be lowest. The perfect crystal, in a cell of 128 sites, was searched likewise. Throughout, the perfect crystal included, the guest replaces one Ni atom. It may prefer another sort of site, which isn't compared here. A guest beside a vacancy wasn't tried, and a large one may lie lower there. Relaxations ran to 0.015 eV/Å, looser than the program's default, on 5 k-points with a Gaussian smearing of 0.25 eV. Each energy is a single point on 29 k-points, at a smearing of 0.15 eV, with a search for lower electronic states, extrapolated to no smearing. In those the program solves a few k-points and interpolates to the rest, which isn't its default, and the search's trials take a coarser mesh. The other cells' meshes are about as dense. The other methods are such single points on r²SCAN's lowest structures, scaled to their own volume of NiAl: PBEsol (360 eV, lengths × 0.9993) and RPBE (360 eV, lengths × 1.0186). Neighbours are an element's atoms up to 1.25 times as far as its nearest. A Bader charge is left out where the program warned that the basins are ill-defined. A segregation energy is a form's energy less that of the guest's lowest form in the perfect crystal, so a negative one means that the boundary binds it. Whether the guest would dissolve or precipitate isn't tested.", "known_errors": "In our tests on 6 cases in conducting compounds, twice the area moved the lowest segregation energy by 0.03 eV on average (3% of the mean size, and at most 0.05 eV), and the change in the work of separation by 0.02 eV on average (2% of the mean size, and at most 0.03 eV). Harder searches on other potentials found a form over 0.05 eV lower, in the bulk or at the boundary, in 1 of 20 random cases, and on the faces in 1 of 20. The wider cells were of NiAl, RuAl and TiN, the searches were in those, ZrN and TaN, and neither had a silicide or an antisite.", "lab_check": "Too few measurements could be compared to pass or fail our segregation energies in conducting compounds. Against the only one, a loosely measured free energy in NiAl, r²SCAN bound the guest too strongly, by 438% of the measured size.", "clean_boundary": {"method": "r²SCAN", "crystal": "CsCl type", "sigma": 3, "disorientation_deg": 60.0, "energy_J_m2": 0.427, "excess_volume_A": 0.12, "work_of_separation_J_m2": 3.9, "roomiest_hole_radius_A": 1.81, "roomiest_hole_radius_in_the_bulk_A": 1.6, "repeat_in_coincidence_cells": 1, "found_by": "A search of 1,011 trials on interatomic potentials, ranked by the learned PET-MAD, varied the grains' slide, the boundary's number of atoms and its repeat, at the crystal's composition. r²SCAN relaxed the lowest candidates, and this is the lowest of those that ended soundly, or the simplest that ties with it."}, "in_the_perfect_crystal": [{"form": "in place of Ni", "r²SCAN": {"site_without_the_guest": {"neighbours": "8 Al at a mean 2.48 Å and 6 Ni at a mean 2.86 Å", "Voronoi_volume_A3": 11.7}, "guest_to_neighbours_A": {"Al": [2.61, 2.61, 2.61, 2.61, 2.61, 2.61, 2.61, 2.61], "Ni": [2.83, 2.83, 2.83, 2.83, 2.83, 2.83]}, "guest_Voronoi_volume_A3": 13.0, "largest_move_of_the_host_A": 0.13, "guest_Bader_charge_e": 1.56}}], "at_the_boundary": [{"form": "in place of Ni, 1.3 Å from the plane", "such_places_per_nm2": 9.96, "r²SCAN": {"site_without_the_guest": {"neighbours": "7 Al at a mean 2.49 Å and 6 Ni at a mean 2.80 Å", "Voronoi_volume_A3": 12.0}, "guest_to_neighbours_A": {"Ni": [2.43, 2.74, 2.74, 2.91, 2.91, 2.94], "Al": [2.58, 2.64, 2.64, 2.65, 2.65, 2.67, 2.73]}, "guest_Voronoi_volume_A3": 13.4, "largest_move_of_the_host_A": 0.19, "segregation_energy_eV": -0.47}}, {"form": "in place of Ni, on the plane (the roomiest site)", "such_places_per_nm2": 4.98, "r²SCAN": {"site_without_the_guest": {"neighbours": "8 Al at a mean 2.52 Å and 6 Ni at a mean 2.88 Å", "Voronoi_volume_A3": 12.3}, "guest_to_neighbours_A": {"Al": [2.53, 2.66, 2.66, 2.67, 2.72, 2.72, 2.72, 2.72], "Ni": [2.77, 2.77, 2.77, 2.77, 2.91, 2.91]}, "guest_Voronoi_volume_A3": 13.6, "largest_move_of_the_host_A": 0.17, "guest_Bader_charge_e": 1.56, "segregation_energy_eV": -0.27}}, {"form": "in place of Ni, 2.4 Å from the plane", "such_places_per_nm2": 9.96, "r²SCAN": {"site_without_the_guest": {"neighbours": "8 Al at a mean 2.48 Å and 6 Ni at a mean 2.88 Å", "Voronoi_volume_A3": 11.8}, "guest_to_neighbours_A": {"Al": [2.57, 2.59, 2.59, 2.61, 2.62, 2.62, 2.64, 2.64], "Ni": [2.79, 2.79, 2.86, 2.86, 2.87, 2.87]}, "guest_Voronoi_volume_A3": 13.0, "largest_move_of_the_host_A": 0.16, "segregation_energy_eV": 0.05}}, {"form": "in place of Ni, 3.6 Å from the plane (the tightest site)", "such_places_per_nm2": 9.96, "r²SCAN": {"site_without_the_guest": {"neighbours": "8 Al at a mean 2.47 Å and 6 Ni at a mean 2.86 Å", "Voronoi_volume_A3": 11.6}, "guest_to_neighbours_A": {"Al": [2.57, 2.58, 2.6, 2.6, 2.6, 2.6, 2.62, 2.62], "Ni": [2.8, 2.81, 2.81, 2.81, 2.87, 2.87]}, "guest_Voronoi_volume_A3": 12.9, "largest_move_of_the_host_A": 0.15, "segregation_energy_eV": 0.18}}], "lowest_form": {"segregation_energy_eV": {"r²SCAN": -0.47, "PBEsol": -0.47, "RPBE": -0.43}, "agreement": "The methods agree on the sign. In r²SCAN, PBEsol and RPBE the boundary binds the guest. They span 0.04 eV, or 9% of the largest."}, "cohesion": {"method": "The cell is parted at a weak cut, though not the weakest, by 13 Å of vacuum, with a dipole correction, and relaxed. The change in the work of separation is the guest's energy on the faces less that in its lowest form at the boundary (Rice and Wang's measure), so a positive one strengthens it and a negative one embrittles it. This is ideal brittle parting, with no plasticity, and it matters only as far as the guest gathers there. r²SCAN relaxed 3 of the potential's forms on the faces.", "lab_check": "Too few measurements could be compared to pass or fail our changes to cohesion in conducting compounds. r²SCAN had the right sign for 0 of 2 guests that mechanical tests find to strengthen NiAl's boundaries, or for 2 of 2 with the guest left where the cut finds it. No other compound was checked.", "with_the_guest_in_its_lowest_form_on_or_just_under_either_face": {"form": "1.3 Å beyond the outermost plane of a face that ends in Al and Ni, with one Ni site left empty on the other face", "r²SCAN": {"site_without_the_guest": {"neighbours": "5 Al at a mean 2.41 Å and 3 Ni at a mean 2.73 Å"}, "guest_to_neighbours_A": {"Ni": [2.52, 2.52, 2.66], "Al": [2.79, 3.08, 3.08]}, "largest_move_of_the_host_A": 0.17, "guest_Bader_charge_e": 1.38, "change_in_work_function_eV": -0.46, "segregation_energy_eV": -2.41}, "change_in_work_of_separation_eV_per_guest": {"r²SCAN": -1.93, "PBEsol": -1.97, "RPBE": -1.53}, "at_this_coverage": {"r²SCAN": {"J_m2": -0.38, "percent_of_the_clean_work": -9.9}}, "agreement": "The methods agree on the sign. In r²SCAN, PBEsol and RPBE it lowers the work of this parting, which may not be the easiest. They span 0.44 eV, or 22% of the largest."}, "with_the_guest_left_where_that_cut_finds_it": "the same form"}, "structure": {"about": "The lowest form at the boundary, relaxed in r²SCAN, in Å, from the guest outwards. The boundary is normal to z.", "cell": [[8.1, 4.96, 0.0], [-8.1, 4.96, 0.0], [0.0, 0.0, 25.951]], "atoms": "Mg 0.00 0.00 0.00; Ni 0.00 -0.11 2.43; Al 0.00 2.57 -0.27; Al -2.17 -0.98 1.15; Al 2.17 -0.98 1.15; Al 2.11 0.79 -1.40; Al -2.11 0.79 -1.40; Al 0.00 -2.66 -0.27; Al 0.00 -0.92 -2.57; Ni 2.03 1.52 1.04; Ni -2.03 1.52 1.04; Ni 2.00 -1.69 -1.27; Ni -2.00 -1.69 -1.27; Ni 0.00 1.55 -2.50; Al 0.00 2.34 2.34; Al 0.00 -2.57 2.35; Ni -2.05 3.25 -1.31; Ni 2.05 3.25 -1.31; Ni -4.06 -0.04 -0.20; Ni 4.06 -0.04 -0.20; Al 2.04 0.72 3.46; Al -2.04 0.72 3.46; Ni 2.03 -3.42 1.05; Ni -2.03 -3.42 1.05; Ni -2.02 -0.07 -3.70; Ni 2.02 -0.07 -3.70; Ni 0.00 -3.41 -2.55; Ni 2.02 -1.76 3.47; Ni -2.02 -1.76 3.47; Ni 4.09 -0.07 2.36; Ni -4.09 -0.07 2.36; Al 4.06 2.40 -0.25; Al -4.06 2.40 -0.25; Al 0.00 -0.94 4.68; Al 0.00 4.06 -2.54; Al -4.05 -0.89 -2.52; Al 4.05 -0.89 -2.52; Al 2.03 2.41 -3.68; Al -2.03 2.41 -3.68; Ni 0.00 1.53 4.64; Al 2.02 -2.55 -3.68; Al -2.02 -2.55 -3.68; Al 0.00 0.75 -4.86; Ni 0.00 4.92 -0.22; Ni 4.09 1.59 -2.54; Ni -4.09 1.59 -2.54; Ni 2.01 3.21 3.41; Ni -2.02 3.21 3.41; Ni 0.00 -1.75 -4.86; Al 4.04 2.36 2.38; Al -4.04 2.36 2.38; Ni 0.00 4.89 2.30; Ni 0.00 -3.43 4.65; Ni 0.00 3.22 -4.85; Al 0.00 4.02 4.61; Ni 2.04 -0.12 5.81; Ni -2.03 -0.12 5.81; Al 6.07 -0.93 1.06; Al -6.07 -0.93 1.06; Al 4.06 -0.94 4.64; Al -4.06 -0.94 4.64; Al -6.07 0.75 -1.34; Al 6.07 0.75 -1.34; Ni 4.06 1.52 4.66; Ni -4.06 1.52 4.66; Al -4.05 0.75 -4.87; Al 4.05 0.75 -4.87; Al 2.03 -0.90 -6.02; Al -2.03 -0.90 -6.02; Al 0.00 -4.22 -4.87; Ni -4.04 -1.73 -4.83; Ni 4.04 -1.73 -4.84; Ni 2.02 1.59 -6.04; Ni -2.02 1.59 -6.04; Al 2.02 2.37 5.79; Al -2.03 2.37 5.79; Al 2.02 -2.60 5.81; Al -2.02 -2.60 5.81; Al 0.00 0.71 6.98; Al 6.09 0.72 3.46; Al -6.09 0.72 3.46; Ni -6.07 -0.07 -3.70; Ni 6.07 -0.07 -3.70; Ni 0.00 -0.08 -7.19; Ni 0.00 -1.78 6.98; Ni 2.02 -3.37 -6.05; Ni -2.02 -3.37 -6.05; Al 0.00 2.40 -7.20; Ni 0.00 3.18 6.94; Al 0.00 -2.56 -7.21; Al -4.06 0.71 6.98; Al 4.06 0.71 6.98; Al 0.00 -4.25 6.98; Ni -4.06 -1.78 6.95; Ni 4.06 -1.78 6.95; Ni -4.05 -0.07 -7.19; Ni 4.05 -0.07 -7.19; Ni -6.08 -0.12 5.80; Ni 6.08 -0.12 5.80; Al 2.03 -0.93 8.13; Al -2.03 -0.93 8.13; Ni 2.03 1.56 8.15; Ni -2.03 1.56 8.15; Al -6.07 -0.90 -6.02; Al 6.07 -0.90 -6.02; Al 4.05 2.40 -7.20; Al -4.05 2.40 -7.20; Al 2.03 0.74 -8.36; Al -2.03 0.74 -8.36; Ni 0.00 4.88 -7.19; Ni -2.03 -1.73 -8.34; Ni 2.03 -1.73 -8.34; Ni 2.02 -3.40 8.17; Ni -2.02 -3.40 8.17; Ni 2.03 3.23 -8.34; Ni -2.02 3.23 -8.34; Ni 0.00 -0.10 9.31; Al 0.00 -0.92 -9.54; Al 0.00 2.38 9.31; Al 0.00 -2.58 9.32; Ni 0.00 1.55 -9.56; Ni 4.05 -0.10 9.31; Ni -4.05 -0.10 9.31; Ni 0.00 -3.41 -9.57; Al 6.08 -0.93 8.13; Al -6.08 -0.93 8.13; Al 0.00 4.04 -9.54; Al -6.07 0.73 -8.36; Al 6.08 0.73 -8.36; Al -4.05 -0.92 -9.54; Al 4.05 -0.92 -9.54; Al 4.05 2.38 9.32; Al -4.05 2.38 9.32; Ni 0.00 4.86 9.31; Ni 4.05 1.55 -9.56; Ni -4.05 1.55 -9.57; Al -2.03 0.72 10.48; Al 2.03 0.72 10.48; Ni 2.03 -1.74 10.46; Ni -2.03 -1.74 10.46; Ni -2.02 -0.14 -10.66; Ni 2.03 -0.14 -10.66; Al -2.02 2.38 -10.61; Al 2.03 2.38 -10.61; Al -2.02 -2.58 -10.61; Al 2.03 -2.58 -10.61; Ni -2.02 3.22 10.46; Ni 2.02 3.22 10.46; Al 0.00 -0.93 11.65; Ni 0.00 1.54 11.68; Al 0.00 0.73 -11.92; Ni 0.00 -1.74 -11.92; Al -6.08 0.72 10.48; Al 6.08 0.72 10.48; Ni 0.00 -3.42 11.69; Ni -6.07 -0.14 -10.66; Ni 6.08 -0.14 -10.66; Al 0.00 4.03 11.65; Ni 0.00 3.22 -11.92; Al -4.05 -0.93 11.65; Al 4.05 -0.93 11.66; Ni 4.05 1.54 11.68; Ni -4.05 1.54 11.69; Al -4.05 0.73 -11.92; Al 4.05 0.73 -11.92; Al 0.00 -4.23 -11.92; Ni -4.05 -1.74 -11.92; Ni 4.05 -1.74 -11.92; Ni -2.02 -0.14 12.77; Ni 2.03 -0.14 12.77; Al -2.02 2.38 12.73; Al 2.03 2.38 12.73; Al -2.02 -2.58 12.73; Al 2.03 -2.58 12.73; Ni -6.07 -0.14 12.77; Ni 6.08 -0.14 12.77"}, "run_times": ["relaxations with the learned potential PET-MAD, which propose the guest's sites, 3 runs (128 to 176 atoms): 39 to 162 s each on 16 vCPUs (AMD EPYC, Intel Xeon).", "r²SCAN relaxation, 9 runs (128 to 176 atoms): 86 to 403 s each on 8 vCPUs (AMD EPYC).", "r²SCAN single point, with a search for lower electronic states, in the DFT code, 8 runs (128 to 176 atoms): 30 to 70 s each on one H200.", "PBEsol stresses of the perfect crystal, for its lattice, in the DFT code (2 atoms): 5 s on 16 vCPUs (AMD EPYC).", "PBEsol single point, with a search for lower electronic states, in the DFT code, 3 runs (128 to 176 atoms): 18 to 32 s each on one H200.", "PBEsol single point, with a search for lower electronic states, in the DFT code, 3 runs (128 to 176 atoms): 56 to 456 s each on 16 vCPUs (AMD EPYC).", "RPBE stresses of the perfect crystal, for its lattice, in the DFT code (2 atoms): 7 s on 16 vCPUs (AMD EPYC).", "RPBE single point, with a search for lower electronic states, in the DFT code, 2 runs (128 to 176 atoms): 22 to 30 s each on one H200.", "RPBE single point, with a search for lower electronic states, in the DFT code, 3 runs (128 to 176 atoms): 88 to 394 s each on 16 vCPUs (AMD EPYC).", "RPBE single point, with a search for lower electronic states, in the DFT code (176 atoms): 22 s on one H100.", "r²SCAN relaxation, 3 runs (176 atoms): 14 to 15 s each on one H200.", "r²SCAN relaxation (176 atoms): 12 s on one H100.", "r²SCAN single point, with a search for lower electronic states, in the DFT code (176 atoms): 80 s on one H100."]}